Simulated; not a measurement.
{"formula": "SnS", "space_group": "Cmc2_1", "property": "Pockels effect", "method": {"name": "r²SCAN perturbation theory for χ⁽²⁾, the Raman tensors and the Born charges, and r²SCAN+rVV10 finite displacements for the vibrations at Γ, in a clamped cell at 0 K and at low optical frequency", "program": "The DFT code, with our own scripts for combining those by Veithen, Gonze and Ghosez's formula", "known_error": "In our tests on three crystals whose gaps in r²SCAN are under 1.5 eV, CdSe's r was 0.9 times the measured one, GaAs's 1.4 times, and CuCl's had the wrong sign."}, "notes": ["r is in Voigt's notation, with x, y and z along a, b and c. Symmetry gives the entries that aren't listed, and all change sign in the inverted crystal.", "Each largest value is over all polarisations of the light and directions of the field. The field's sense, which isn't given, is the one that makes r positive, and its parts' signs follow that.", "A field E changes the refractive index n by −n³rE/2.", "A direction in square brackets is a lattice vector's.", "Where a cation has a lone pair, as Pb, Bi and Sn can, r²SCAN can greatly overstate the polar distortion, as it did in PbTiO₃ and Sn₂P₂S₆.", "The values leave out spin–orbit coupling.", "The remaining notes are on the crystal's structure and ground state.", "A real form can lie above another if it is made at high pressure or temperature. DFT can also misrank two forms, as r²SCAN puts rutile above anatase, and hcp Co above bcc."], "caution": "The crystal's structure or ground state is in some doubt; see the notes after the results.", "structure": {"cell": {"a": 3.977, "b": 11.472, "c": 4.328}, "sites": [["Sn", "4a", 0, 0.1212, 0], ["S", "4a", 0, 0.3451, 0.103]], "relaxed_in": "r²SCAN+rVV10", "starting_structure": "a calculated one from the Alexandria database"}, "values": {"largest_r_pm_per_V": 16.2, "largest_n3r_pm_per_V": 696, "largest_n3r_over_the_permittivity_along_the_field_pm_per_V": 21.3, "of_the_largest_r": {"light_polarised": "along [101]", "field": "at θ = 37° from z and φ = 0° from x", "electrons_part_pm_per_V": 2.96, "ions_part_pm_per_V": 13.2, "clamped_permittivity_along_the_field": 32.6, "vibrations_that_give_most": [{"frequency_cm-1": 186, "part_pm_per_V": 5.35, "kinetic_energy": "66% on S and 34% on Sn"}, {"frequency_cm-1": 164, "part_pm_per_V": 4.71, "kinetic_energy": "79% on S and 21% on Sn"}, {"frequency_cm-1": 86, "part_pm_per_V": 4.06, "kinetic_energy": "79% on Sn and 21% on S"}]}, "of_the_largest_n3r": {"light_polarised": "at θ = 34° from z and φ = 0° from x", "field": "at θ = 35° from z and φ = 0° from x", "refractive_index": 3.512, "r_pm_per_V": 16.1, "electrons_part_pm_per_V": 2.89, "ions_part_pm_per_V": 13.2, "vibrations_that_give_most": [{"frequency_cm-1": 186, "part_pm_per_V": 5.88, "kinetic_energy": "66% on S and 34% on Sn"}, {"frequency_cm-1": 164, "part_pm_per_V": 4.14, "kinetic_energy": "79% on S and 21% on Sn"}]}, "r_pm_per_V": {"r33": -14.0, "r13": -11.5, "r51": -9.79, "r23": 8.33, "r42": 3.93}, "electrons_parts_pm_per_V": {"r33": -2.29, "r13": -2.16, "r51": -1.97, "r23": 1.85, "r42": 1.69}, "ions_parts_pm_per_V": {"r33": -11.7, "r13": -9.34, "r51": -7.82, "r23": 6.47, "r42": 2.24}, "refractive_indices_for_light_polarised": {"along a": 3.406, "along b": 3.403, "along c": 3.565}}, "measured": ["Measured on SnS (orthorhombic): refractive index 3.6 (single crystal, infrared, extrapolated to zero wavelength, excluding lattice and free-carrier parts, infrared reflection)."], "ground_state": {"method": "r²SCAN+rVV10", "program": "dft", "energy_above_hull_meV_per_atom": 7, "magnetic_order": "none"}, "notes_on_the_results": {"notes": ["The electrons' response keeps r²SCAN's own gap, which is about 1.2 eV on its k-mesh, though a mesh can miss the band edges. The cell is clamped, as above its acoustic resonances, so the part that a piezoelectric strain adds is left out.", "The ratio of n³r to the clamped permittivity along the field is largest for about the same light and field as r.", "The remaining notes are on the crystal's structure and ground state.", "The crystal lies 7 meV per atom above another structure of this formula, a measured one (COD 8104281) in space group Pnma.", "At its size, the gap in r²SCAN+rVV10 is typically 20 to 40% too narrow, by our tests, and can be under half the real one."]}, "run_times": {"this_property": ["r²SCAN DFPT Raman tensors and χ⁽²⁾ with their ground state (4 atoms, 6×6×6 k-mesh, 2,352-point k-mesh for the density and further k-points of its own for the field's response): 4.0 min on 16 vCPUs (Intel Xeon).", "r²SCAN+rVV10 finite-difference Γ-point phonons with their ground state (4 atoms, 216 k-points): 17 s on 16 vCPUs (Intel Xeon).", "r²SCAN DFPT permittivity and Born charges with their ground state (4 atoms, 216 k-points, 675-point k-mesh for the density and further k-points of its own for the field's response): 37 s on 4 vCPUs (AMD EPYC).", "Together these used 72 vCPU-minutes."]}}